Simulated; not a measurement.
{"what": "The passage of one Al atom through monolayer 1H-WS₂ with two S vacancies, one in each face and as close as they can be.", "series": ["Metals through monolayer 1H-WS₂ with two S vacancies, one in each face and as close as they can be (the metal changes)", "Al through openings in monolayer 1H-WS₂ (the opening changes)", "Al through sheets with two chalcogen vacancies, one in each face and as close as they can be (the sheet changes)"], "method": "Plane-wave PAW DFT in our DFT code, with a smooth cutoff about 330 eV, Gaussian smearing of 0.01 eV, a dipole correction and a search for lower electronic states at each minimum and top. Structures, and every value that names no other method, are from r²SCAN+rVV10 on Γ alone, at its own lattice constant. The values of HSE06+rVV10, rev-vdW-DF2, RPBE are single points at those structures, and not their own minima or saddles. HSE06's rVV10 has our DFT code's own fitted damping. RPBE has no dispersion. Each value under energies includes the change that r²SCAN+rVV10 gave on a Γ-centred 3×3 k-mesh. The periodic cell is neutral, with one guest, and the sheet free-standing, with no substrate, metal film or field. Energies are static, with no zero-point or thermal terms, and with collinear spin and no spin–orbit coupling.", "search": "The learned potential PET-MAD-S 1.6 proposed the structures: it dropped the atom on up to ten spots of each face (or of one, where they're alike) and put it at 16 random places in the sheet, all within 2.4 Å of the defect's middle, and relaxed 14 ways through, of which 2 had their minima relaxed in DFT. The minima and tops given here were then relaxed in r²SCAN+rVV10, with every atom free and the cell fixed, the tops by a climbing elastic band. The atom was also dropped into the widest channel in r²SCAN+rVV10 itself. The path is the lowest over all those hops, which may be joined through copies by symmetry. Hops that looked far lower than the highest weren't climbed. No path was tried on which the atom stays behind in place of one of the sheet's, so a lower route may exist. The landings and the path were chosen on the coarser k-mesh. In choosing the deepest minimum, one more within 0.15 eV of the lowest was also compared on the finer one.", "lab_check": "The barriers are unchecked, as we found no measured one for a metal's passage through a known opening. Against related measurements, mostly on supported sheets or bulk crystals, r²SCAN+rVV10 missed two of our marks. Taking a top under the free atom's energy plus 0.3 eV as passable, it gave 4 of 5 reported outcomes (3 of them inferred with DFT's help), but not the only one that was blocked, Au at bilayer silica. For K on graphene it gave a binding 46% (0.46 eV) stronger, and a height just over 7% lower, than those on graphite, against marks of 25% and 7%. It met our marks on 6 bond lengths in graphene's holes (1.2% off on average; 4 are EXAFS fits of N-doped carbon powders) and on adatoms' sites and magnetism (5 of 6 right, but not Co's site).", "known_errors": "The search can miss a lower path or minimum. A second one, with other random starts and twice the effort, moved 5 of 58 random cases' barriers by over 0.1 eV: one down by 0.4 eV (53%), and four up by 8 to 14%. Another learned potential led DFT to a barrier over 0.1 eV lower in 2 of 27 (by 4 to 5%), and to such a deeper minimum in 1 of 28 (by 7% of its binding). Cells about twice as large moved 10 barriers by 0.05 eV on average (1.5% of their mean, but 45% of the smallest), and their binding energies by up to 7%, though the cases that depend most on the k-mesh weren't among them. In 4 cases VASP, on the same structures, differed by up to 0.02 eV in the barrier (at most 8%) and up to 0.13 eV in the binding energy (29% of that one).", "definitions": "A minimum counts if the guest has pulled none of the sheet's atoms from its place and lies within 3.2 Å of the defect's axis, or else only where no other was found. A landing is the lowest such one that an atom dropped from that side relaxed into, which can lie within the sheet, or at which the proposed paths stopped at over 2.1 Å from the middle on that side, if the way from there has the same top. A barrier is the path's top over that landing, so it leaves out the energy to get away again afterwards. The binding energy is the free atom's and the empty sheet's, less that of the deepest minimum that counts, which needn't lie on the path. A height is over the sheet's middle plane, as that lies about the atom. The solid metal is fcc Al.", "empty_sheet": {"cell": "W27S52", "unstrained_lattice_constant_A": 3.17, "faces_are_alike": true, "widest_straight_channel_radius_to_the_nuclei_A": 1.73, "cell_moment_muB": {"r²SCAN+rVV10": 0.0, "HSE06+rVV10": 0.0, "rev-vdW-DF2": 0.0, "RPBE": 0.0}, "highest_filled_and_lowest_empty_level_from_the_upper_vacuum_eV": {"r²SCAN+rVV10": [-5.91, -4.51], "HSE06+rVV10": [-6.18, -4.34]}, "about": "This is the lowest form that was found from starts near the plain cut. One whose atoms have hopped to other sites could be lower.", "largest_move_as_the_opening_relaxed_A": 0.19}, "free_atom_moment_muB": {"r²SCAN+rVV10": 1.0, "HSE06+rVV10": 1.0, "rev-vdW-DF2": 1.0, "RPBE": 1.0}, "outcome": "In r²SCAN+rVV10 the cell's moment is 3 μB at the upper landing and 1 at the top, so the barrier assumes that the spin changes freely on the way.", "energies": {"barrier_from_above_eV": {"r²SCAN+rVV10": 3.11, "HSE06+rVV10": 2.89, "rev-vdW-DF2": 3.13, "RPBE": 3.39}, "binding_energy_eV": {"r²SCAN+rVV10": 2.23, "HSE06+rVV10": 2.44, "rev-vdW-DF2": 1.86, "RPBE": 1.4}, "top_over_the_free_atom_eV": {"r²SCAN+rVV10": 0.87, "HSE06+rVV10": 0.46, "rev-vdW-DF2": 1.27, "RPBE": 1.98}, "deepest_minimum_over_the_solid_metal_eV": {"r²SCAN+rVV10": 1.5}, "top_over_the_solid_metal_eV": {"r²SCAN+rVV10": 4.61}, "deepest_minimum_over_an_adatom_on_the_perfect_sheet_eV": {"r²SCAN+rVV10": -1.15, "HSE06+rVV10": -1.28, "rev-vdW-DF2": -0.82, "RPBE": -0.9}, "top_over_an_adatom_on_the_perfect_sheet_eV": {"r²SCAN+rVV10": 1.96, "HSE06+rVV10": 1.62, "rev-vdW-DF2": 2.31, "RPBE": 2.49}}, "agreement": {"barrier_from_above": "The 4 functionals span 0.50 eV (16% of r²SCAN+rVV10's value), and agree on the sign.", "binding_energy": "The 4 functionals span 1.04 eV (47% of r²SCAN+rVV10's value), and agree on the sign.", "top_over_the_free_atom": "The 4 functionals span 1.52 eV (175% of r²SCAN+rVV10's value), and agree on the sign."}, "rates": {"about": "log₁₀ of the passages a second of an atom at the upper landing, by Arrhenius's law with an assumed, and not calculated, attempt frequency of 10¹³ per second. It leaves out getting away on the far side, and the atom's leaving by easier ways.", "at_100_C": {"r²SCAN+rVV10": -29.0, "HSE06+rVV10": -26.0, "rev-vdW-DF2": -29.3, "RPBE": -32.8, "spread_in_decades": 6.8}, "at_400_C": {"r²SCAN+rVV10": -10.3, "HSE06+rVV10": -8.6, "rev-vdW-DF2": -10.4, "RPBE": -12.4, "spread_in_decades": 3.7}}, "landing_from_above": {"height_A": 2.1, "nearest_neighbours_A": {"W": [2.71, 2.71, 2.71]}, "guest_hirshfeld_moment_muB": 0.93, "guest_bader_charge_e": 0.97, "largest_move_of_a_sheet_atom_A": 0.09, "cell_moment_muB": {"r²SCAN+rVV10": 3.0, "HSE06+rVV10": 3.0, "rev-vdW-DF2": 3.0, "RPBE": 3.0}, "highest_filled_and_lowest_empty_level_from_the_upper_vacuum_eV": {"r²SCAN+rVV10": [-5.39, -4.63], "HSE06+rVV10": [-5.67, -4.48]}}, "top_of_the_path": {"height_A": -0.0, "nearest_neighbours_A": {"W": [2.4, 2.43, 2.54]}, "guest_hirshfeld_moment_muB": 0.09, "guest_bader_charge_e": 1.65, "sheet_bonds_opened": ["W–W from 2.84 to 4.50 Å", "W–W from 2.84 to 4.73 Å"], "sheet_bonds_made": ["S–W from 4.14 to 2.58 Å", "S–W from 4.14 to 2.58 Å"], "largest_move_of_a_sheet_atom_A": 1.61, "cell_moment_muB": {"r²SCAN+rVV10": 1.0, "HSE06+rVV10": 1.0, "rev-vdW-DF2": 1.0, "RPBE": 1.0}, "highest_filled_and_lowest_empty_level_from_the_upper_vacuum_eV": {"r²SCAN+rVV10": [-5.38, -4.76], "HSE06+rVV10": [-5.68, -4.65]}, "energy_of_bending_the_sheet_alone_eV": 5.5}, "path": {"about": "From above to below, in r²SCAN+rVV10, without the finer mesh. Energies count from the landing from above, and the images' include the smearing's entropy.", "steps": [{"minimum_eV": 0.0, "height_A": 2.1, "nearest_neighbours_A": {"W": [2.71, 2.71, 2.71]}}, {"hop": "climbed", "top_eV": 3.06, "images_height_A": [2.1, 1.92, 1.37, 0.86, -0.0, -0.74, -1.3, -1.62, -2.1], "images_eV": [0.0, 0.31, 2.05, 3.06, 3.06, 3.06, 2.56, 0.78, 0.0], "images_cell_moment_muB": [3.0, 1.0, 1.0, 1.0, 1.0, 1.0, 1.0, 1.0, 3.0]}, {"minimum_eV": 0.0, "height_A": -2.1, "nearest_neighbours_A": {"W": [2.71, 2.71, 2.71]}}], "crosses_this_far_from_the_axis_A": 0.9}, "structures": {"about": "Cartesian positions in Å, from r²SCAN+rVV10, of the guest and of 24 of the sheet's atoms about its way.", "cell": [[14.265, 8.236, 0.0], [-14.265, 8.236, 0.0], [0.0, 0.0, 17.0]], "empty": ["W 3.12 -1.80 0.00", "W 1.42 0.82 0.00", "S 3.05 0.02 1.56", "S 3.05 0.02 -1.56", "W 4.71 0.92 0.00", "W -1.42 0.82 0.00", "W -3.15 3.62 0.00", "S -1.54 2.64 1.56", "S -1.54 2.64 -1.56", "W 0.00 3.60 0.00", "S 1.54 2.64 1.56", "S 1.54 2.64 -1.56", "W 3.15 3.62 0.00", "S 4.74 2.74 -1.56", "W -1.56 -4.54 0.00", "W -3.12 -1.80 0.00", "S -1.51 -2.65 1.56", "S -1.51 -2.65 -1.56", "W 1.56 -4.54 0.00", "W 0.00 -1.64 0.00", "S 1.51 -2.65 1.56", "S 1.51 -2.65 -1.56", "S -3.05 0.02 1.56", "S -3.05 0.02 -1.56"], "landing_from_above": ["Al 0.00 0.00 2.12", "W 3.13 -1.81 0.02", "W 1.49 0.86 0.03", "S 3.11 0.01 1.58", "S 3.09 0.00 -1.55", "W 4.73 0.91 0.00", "W -1.49 0.86 0.03", "W -3.16 3.64 0.00", "S -1.57 2.69 1.58", "S -1.54 2.67 -1.55", "W 0.00 3.62 0.02", "S 1.57 2.69 1.58", "S 1.54 2.67 -1.55", "W 3.16 3.64 0.00", "S 4.74 2.74 -1.57", "W -1.57 -4.55 0.00", "W -3.13 -1.81 0.02", "S -1.54 -2.70 1.58", "S -1.54 -2.67 -1.55", "W 1.57 -4.55 0.00", "W 0.00 -1.72 0.03", "S 1.54 -2.70 1.58", "S 1.54 -2.67 -1.55", "S -3.11 0.01 1.58", "S -3.09 0.00 -1.55"], "top_of_the_path": ["Al 0.87 0.19 0.00", "W 3.07 -1.91 0.00", "W 2.75 1.72 0.00", "S 3.19 -0.06 1.57", "S 3.19 -0.06 -1.57", "W 5.00 0.64 0.00", "W -1.62 0.67 0.00", "W -3.12 3.57 0.00", "S -1.50 2.58 1.53", "S -1.50 2.58 -1.53", "W -0.01 3.70 0.00", "S 1.62 3.04 1.62", "S 1.62 3.04 -1.62", "W 3.13 4.15 0.00", "S 4.62 2.68 -1.49", "W -1.68 -4.61 0.00", "W -3.22 -1.89 0.00", "S -1.69 -2.80 1.62", "S -1.69 -2.80 -1.62", "W 1.52 -4.58 0.00", "W -0.21 -1.95 0.00", "S 1.46 -2.75 1.57", "S 1.46 -2.75 -1.57", "S -3.15 -0.09 1.60", "S -3.15 -0.09 -1.60"]}, "run_times": ["relaxation with r²SCAN+rVV10 in our DFT code (3 atoms): 5 s on 8 vCPUs (AMD EPYC).", "starting structures, relaxed by the learned potential PET-MAD-S 1.6 (79 atoms): 45 s on 4 vCPUs (AMD EPYC).", "r²SCAN+rVV10 relaxations in our DFT code, with searches for lower electronic states, 17 runs (79 to 80 atoms): 65 to 275 s each on 16 vCPUs (AMD EPYC).", "a search for resting places and paths, by the learned potential PET-MAD-S 1.6 (80 atoms): 1,130 s on 8 vCPUs (AMD EPYC).", "r²SCAN+rVV10 climbing elastic band in our DFT code, with a search for lower electronic states at its top, 2 runs (80 atoms): 1,237 to 1,425 s each on 16 vCPUs (AMD EPYC).", "single points in our DFT code, with searches for lower electronic states, by r²SCAN+rVV10, rev-vdW-DF2, RPBE, 5 runs (1 to 80 atoms): 78 to 732 s each on 16 vCPUs (AMD EPYC).", "HSE06+rVV10 single point in our DFT code, started from r²SCAN+rVV10's, with searches for lower electronic states, 4 runs (1 to 80 atoms): 26 to 32 s each on one H200.", "single points in our DFT code, with searches for lower electronic states, by r²SCAN+rVV10 (79 atoms): 140 s on 16 vCPUs (AMD EPYC).", "r²SCAN+rVV10 relaxation of the solid metal in our DFT code (1 atoms): 9 s on 8 vCPUs (AMD EPYC)."]}